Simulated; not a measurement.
{"defect": "Sn in place of Ga", "passivant": "H", "place": "7.0 Å into the β-Ga₂O₃ from interface 1, β-Ga₂O₃(-201) under amorphous Al₂O₃", "stack": "amorphous Al₂O₃ on β-Ga₂O₃(-201)", "series": ["H beside Sn on the Ga site of β-Ga₂O₃ in a stack of amorphous Al₂O₃ on β-Ga₂O₃(-201), by its depth at interface 1, β-Ga₂O₃(-201) under amorphous Al₂O₃"], "model": "The clean cell has 270 atoms and is 10.6 × 10.6 Å in the plane. It repeats 14 Å of β-Ga₂O₃ and 11 Å of amorphous Al₂O₃, with no vacuum. The periodic stack has 14 Å of β-Ga₂O₃(-201), at its own lattice, and 11 Å of amorphous Al₂O₃, with two abrupt interfaces and no hydrogen. The glass was melted and quenched between the crystal's faces, with springs to keep the crystal whole, on the learned potential NEP89, and then annealed on the learned potential PET-MAD, while a restraint kept the layers from polarising along the normal. This one was chosen from 8 that r²SCAN relaxed, by their energies, gaps, built-in fields and odd coordinations. r²SCAN aged it by keeping whichever of 350 local disturbances lowered it, and relaxed its atoms and its period. It keeps a mean in-plane tension of 4 GPa, the interfaces' own included. It is one model of many possible local structures. The Al₂O₃ has partly ordered, following the crystal, with its O in five planes, so it is no true glass, though its band edges are taken as the glass's.", "method": "Plane-wave PAW DFT in our DFT code, with waves that fade out about a cutoff of 510 eV and end at 561, the one k-point (¼, ¼, ¼) and 0.01 eV of Gaussian smearing. The meta-GGA r²SCAN and the screened hybrid HSE06 each relaxed all the atoms, at a fixed lattice. The learned potential PET-MAD, which knows no charge, relaxed 46 starts of the bare defect and 80 with the passivant, and proposed their forms. Rough neutral single points, and then the relaxed states' orbitals, suggested which charges could be stable with the Fermi level between about 0.0 and 4.4 eV on HSE06's scale below. No charge past ±4 was tried, nor past ±2 in a cell that differs from the clean one only by an O atom or an added H. r²SCAN relaxed the likeliest forms, and any that were built by rule, with the charge +1 or 0 when bare and +2, +1 or 0 with the passivant. In each charge that the bare defect or the passivated one held, it also relaxed any new form among the lowest two that another learned potential found from those forms and 32 or more distortions. For the bare and the passivated defect that search had two rounds, whose starts and forms are counted together, repeats included. The second had more and other distortions, and handed up to twice as many forms to r²SCAN. HSE06 relaxed the lowest of them, and further starts. Each charge's lowest state was then solved again with a free spin and a search for lower electronic states. A charge counts only if it stays at the defect, and its periodic images are removed by this study's own solution of Komsa and Pasquarello's model for layered dielectrics. The single points are only of the charges that HSE06 holds. So small a cell can't show a shallow level. A layer's band edges are calculated apart, in the same functional on a k-mesh, and lined up by the potential at its inner atoms. They are the bulk material's, and lack a thin layer's confinement, though a monolayer's are those of the lone sheet. A crystal's have r²SCAN's shift from spin–orbit coupling, which nothing else has, and a glass's lie in the tails of its bands. No energy has vibrations or temperature.", "known_errors": "Against 10 measured activation energies of H₂'s reaction with dangling bonds and of the H's loss, with zero-point terms, HSE06 was 0.35 eV off on average (16% of their size). That missed our marks, but beat predicting no change between like cases. The others' mean misses were: HISS 0.36 eV (17%), r²SCAN 0.39 eV (18%). At the Si and Ge of a channel, its barriers counted from H₂ in the gas were on average 0.33 eV too low (21%), and its energies to free an H atom 0.48 eV too high (18%). Some of the measured barriers count from H₂ dissolved in the oxide, which could move that first error by 0.1 eV (6%) either way. Those are all in Si, SiGe, SiC or SiO₂, and no other material's, passivant's or step's energy was checked. r²SCAN's anharmonic X–H stretches were on average 2.6% from 12 measured ones, some of them on free surfaces. That failed our check, as it did no better between like cases than predicting no change. Against 10 measured levels of dangling bonds at Si and SiC under SiO₂, HSE06 was 0.58 eV off on average (28% of the gap). That failed our check, as it did no better between like cases than predicting no change. On Si its +1/0 levels were on average 0.31 eV too low (28%), and its 0/−1 levels 0.13 eV too high (12%). On SiC those of a C adatom over a second-layer C, which may not be the measured centre, were 2.01 eV too high (62%). Against 46 measured levels of main-group defects in bulk crystals, placed in the middle of such stacks' channels, HSE06 gave a value for 43, and was 0.13 eV off on average (7% of the gap). That missed our marks, but beat predicting no change between like cases. Against 24 measured levels of transition metals placed likewise, HSE06 was 0.18 eV off on average (13% of the gap). That passed our check. Against 9 measured levels in insulators, which are less surely assigned, HSE06 gave a value for 7, and was 0.54 eV off on average (8% of the insulator's calculated gap), mostly too low. That missed our marks, but beat predicting no change between like cases. Against 36 measured valence offsets at insulators, HSE06 was 0.73 eV off on average (36% of their size), mostly too low. That missed our marks, but beat predicting no change between like cases. HSE06's isotropic hyperfine couplings were a median of 22% from 9 measured ones. That missed our marks, but beat predicting no change between like cases. This stack's HSE06 barrier for holes from β-Ga₂O₃ into amorphous Al₂O₃, as a mean over its interfaces, is 0.77 eV (14% of the latter layer's calculated gap) under the median of 3 laboratories' measurements, which span 0.8 eV. A 4×4 k-mesh moved r²SCAN's formation energies of seven defects by up to 0.03 eV (about 1%) in a stack on Si that is 12 Å wide, and a Si vacancy's by 0.18 eV (about 5%) in one of 11 Å. The search for forms had one round unless the method says two, and it can miss a lower one, above all in a glass. After one round, a harder search put some charge over 0.1 eV lower in r²SCAN in 18 of 70 random defects, by 0.55 eV on average (19% of those formation energies) and up to 1.3. After two, a third round did so in 8 of 50 others, by 0.47 eV on average (23% of those formation energies) and up to 1.0. A state with fewer than two unpaired electrons had our DFT code's light search for lower electronic states, and its standard one lowered none of 180 such states. In 139 defects, VASP's r²SCAN levels on the same structures differed by 0.02 eV on average (0.8% of the first layer's HSE06 gap). In 73 cases drawn at random, a wider search from another seed found a passivated form over 0.1 eV lower in r²SCAN for 21, by up to 3.44 eV (74% of its binding energy). In 69 cases, VASP's r²SCAN binding energy on the same structures differed by 0.03 eV on average (0.5%).", "notes": ["The lone interstitial: In HSE06's charge +1 it brings the new bond O105–H271.", "In HSE06 the valence band of amorphous Al₂O₃ reaches into the gap of β-Ga₂O₃, to 0.70 eV, so a level or a Fermi level under that lies in that band.", "Bare: None of the other charges that were tried gave HSE06 a deep level in that range. This cell can't show a shallow level.", "With the passivant: None of the other charges that were tried gave HSE06 a deep level in that range. This cell can't show a shallow level.", "With the passivant: In charge +2 it lies 5.7 Å into the β-Ga₂O₃ from interface 1, β-Ga₂O₃(-201) under amorphous Al₂O₃."], "conventions": "Edges, levels and orbitals count from each functional's own valence edge of β-Ga₂O₃, where that layer comes nearest to the bare defect, though a lone interstitial inside that layer counts from the edge at its own place. A built-in field makes that edge vary with depth, which moves any energy that changes the charge. A binding energy is what it takes to remove the passivant, and a reaction energy is negative where passivation gives energy off. An energy at an edge or at mid-gap has the Fermi level there in β-Ga₂O₃, and each defect in its lowest held charge. Atoms keep their numbers in the clean stack, added ones follow those, and z runs across the layers. Each near atom is at its periodic image nearest the defect, so a bond may cross the cell's edge. An IAO charge is an atom's charge in our DFT code's intrinsic atomic orbitals.", "band_edges_eV": {"HSE06": {"β-Ga₂O₃": {"valence": 0.0, "conduction": 4.19}, "amorphous Al₂O₃": {"valence": 0.7, "conduction": 6.14}}, "HISS": {"β-Ga₂O₃": {"valence": 0.0, "conduction": 5.35}, "amorphous Al₂O₃": {"valence": 0.76, "conduction": 7.27}}, "TASK": {"β-Ga₂O₃": {"valence": 0.0, "conduction": 4.22}, "amorphous Al₂O₃": {"valence": 0.75, "conduction": 6.87}}, "r²SCAN": {"β-Ga₂O₃": {"valence": 0.0, "conduction": 3.02}, "amorphous Al₂O₃": {"valence": 0.69, "conduction": 5.06}}, "G₀W₀ from HSE06, in the bulk crystal, on HSE06's scale, with no like correction to the defect's levels": {"known_error": "G₀W₀'s edges aren't shown to be better than the hybrids'. It has no vertex terms or vibrations, its gap of Si is 1.41 eV, or 26% over the 1.12 measured at room temperature, and a start from r²SCAN made seven crystals' gaps 6 to 15% narrower.", "β-Ga₂O₃": {"valence": -1.09, "conduction": 4.38}}}, "binding_energy_eV": {"against a free H atom": {"at the valence edge": {"HSE06": 4.85, "HISS": 5.47, "r²SCAN": 3.99}, "at mid-gap": {"HSE06": 2.75, "HISS": 2.79, "r²SCAN": 2.48}, "at the conduction edge": {"HSE06": 0.65, "HISS": 0.12, "r²SCAN": 0.97}}, "against interstitial H, as found at one place 4.3 Å into the β-Ga₂O₃": {"at the valence edge, where HSE06 gives that the charge +1": {"HSE06": -0.46, "r²SCAN": -0.46}, "at mid-gap, where HSE06 gives that the charge +1": {"HSE06": -0.46, "r²SCAN": -0.46}, "at the conduction edge, where HSE06 gives that the charge +1": {"HSE06": -0.46, "r²SCAN": -0.46}}}, "reaction_energy_at_mid-gap_eV": {"exchanging atoms with H₂ molecules": {"HSE06": -0.48, "HISS": -0.53, "r²SCAN": -0.15}}, "effect on the gap of β-Ga₂O₃": {"bare, it has the charge +1 across the gap, as a fixed charge or an ionised donor; with the passivant, it has the charge +2 across the gap, as a fixed charge or an ionised donor": ["HSE06", "HISS", "r²SCAN"]}, "lowest_held_charges_as_the_Fermi_level_rises_through_that_gap": {"bare": {"HSE06": ["+1"], "HISS": ["+1"], "TASK": ["+1"], "r²SCAN": ["+1"]}, "passivated": {"HSE06": ["+2"], "HISS": ["+2"], "r²SCAN": ["+2"]}}, "charge_transition_levels_eV": {"bare": "No deep level was found.", "passivated": "No deep level was found."}, "agreement_of_the_functionals": {"spread_of_the_binding_energy_at_mid-gap": "0.31 eV, or 11% of HSE06's binding energy", "all_give_the_reaction_with_the_elements_one_sign": true, "all_give_one_effect_on_the_gap": true}, "bare_at_mid-gap_in_HSE06": [{"charge": "+1", "net_spin_moment_mu_B": 0, "atoms": [{"atom": "Sn271", "bonds_angstrom": {"O89": 2.01, "O80": 2.016, "O72": 2.023, "O61": 2.059, "O69": 2.087, "O64": 2.097}, "iao_charge": 1.82}], "new_bonds_angstrom": {"O61–Sn271": 2.06, "O64–Sn271": 2.1, "O69–Sn271": 2.09, "O72–Sn271": 2.02, "O80–Sn271": 2.02, "O89–Sn271": 2.01}, "largest_move_of_a_host_atom_angstrom": {"within 5 Å": 0.1, "beyond": 0.03}, "included_correction_for_periodic_images_eV": 0.08}], "passivated_in_HSE06": [{"charge": "+2", "net_spin_moment_mu_B": 0, "atoms": [{"atom": "Sn271", "bonds_angstrom": {"O80": 1.993, "O72": 1.999, "O61": 2.036, "O89": 2.069, "O69": 2.1, "O64": 2.112}, "iao_charge": 1.81}, {"atom": "H272", "bonds_angstrom": {"O98": 1.011}, "iao_charge": 0.37}], "new_bonds_angstrom": {"O61–Sn271": 2.04, "O64–Sn271": 2.11, "O69–Sn271": 2.1, "O72–Sn271": 2.0, "O80–Sn271": 1.99, "O89–Sn271": 2.07, "O98–H272": 1.01}, "largest_move_of_a_host_atom_angstrom": {"within 5 Å": 0.19, "beyond": 0.1}, "included_correction_for_periodic_images_eV": 0.31, "near_atoms_angstrom": {"O89": [0.87, -0.89, 0.16], "H272": [0.16, -0.16, 1.3], "Sn271": [-0.16, 0.16, -1.3], "O69": [-1.93, -0.18, -0.23], "O64": [0.26, 1.94, -0.24], "O98": [-0.33, 0.36, 2.02], "Ga45": [-2.18, -0.03, 1.62], "Ga44": [0.13, 2.19, 1.62], "Ga38": [2.66, -0.47, 0.63], "Ga39": [0.42, -2.68, 0.6], "O80": [-0.78, -1.47, -2.26], "O72": [1.48, 0.74, -2.28], "O61": [-1.35, 1.42, -2.37], "Ga30": [-2.38, -2.02, -1.24], "Ga28": [2.07, 2.33, -1.28], "O114": [0.3, -2.44, 2.43], "O112": [2.44, -0.34, 2.46], "Ga35": [-0.96, 3.2, -1.31], "Ga54": [0.76, -0.74, 3.6]}}], "hydrogen's_vibrations_in_r²SCAN": {"charge": "+2", "stretches_with_only_that_bond's_atoms_moving_per_cm": [{"bond": "O98–H272", "length_angstrom": 1.02, "with_H": {"harmonic": 2655, "anharmonic_fundamental": 2102}, "with_D": {"harmonic": 1933, "anharmonic_fundamental": 1647}}], "harmonic_modes_of_its_H_with_all_other_atoms_held_per_cm": [1253, 1265, 2563], "their_zero_point_energy_eV": {"H": 0.315, "D": 0.223}}, "higher_forms_with_the_passivant": {"charge +2": {"r²SCAN": [{"eV_higher": 0.07, "net_spin_moment_mu_B": 0, "new_bonds_angstrom": {"O61–Sn271": 2.04, "O64–Sn271": 2.08, "O69–Sn271": 2.07, "O72–Sn271": 2.02, "O80–Sn271": 2.18, "O80–H272": 1.01, "O89–Sn271": 2.0}}, {"eV_higher": 0.22, "net_spin_moment_mu_B": 0, "new_bonds_angstrom": {"O61–Sn271": 2.04, "O64–Sn271": 2.08, "O69–Sn271": 2.07, "O72–Sn271": 2.04, "O80–Sn271": 2.03, "O86–H272": 1.01, "O89–Sn271": 2.05}}, {"eV_higher": 0.26, "net_spin_moment_mu_B": 0, "new_bonds_angstrom": {"O61–Sn271": 2.05, "O64–Sn271": 2.08, "O69–Sn271": 2.05, "O72–Sn271": 2.19, "O72–H272": 0.98, "O80–Sn271": 2.01, "O89–Sn271": 2.0}}, {"eV_higher": 0.39, "net_spin_moment_mu_B": 0, "new_bonds_angstrom": {"O61–Sn271": 2.03, "O64–Sn271": 2.07, "O69–Sn271": 2.06, "O72–Sn271": 2.03, "O80–Sn271": 2.02, "O89–Sn271": 2.15, "O89–H272": 1.06}}, {"eV_higher": 0.65, "net_spin_moment_mu_B": 0, "new_bonds_angstrom": {"Ga24–O62": 2.17, "Ga24–O91": 2.27, "Ga24–O94": 2.18, "O61–Sn271": 2.07, "O64–Sn271": 2.08, "O69–Sn271": 2.09, "O72–Sn271": 2.03, "O80–Sn271": 2.05, "O80–H272": 0.97, "O89–Sn271": 2.01}, "broken_bonds_angstrom": {"Ga24–O80": 3.3}}, {"eV_higher": 0.78, "net_spin_moment_mu_B": 0, "new_bonds_angstrom": {"O61–Sn271": 2.05, "O64–Sn271": 2.07, "O69–Sn271": 2.09, "O72–Sn271": 2.02, "O80–Sn271": 2.14, "O80–H272": 0.99, "O89–Sn271": 2.01}}]}}, "charges_tried_and_not_held_with_the_passivant": {"HSE06": {"+1": "an electron lay in the stack's own empty states, wholly or in part"}, "r²SCAN": {"+1": "an electron lay in the stack's own empty states, wholly or in part", "0": "an electron lay in the stack's own empty states, wholly or in part"}}, "run_times": ["r²SCAN relaxation in our DFT code, 23 runs (270 to 271 atoms): 60 to 564 s each on 16 vCPUs (AMD EPYC, AMD EPYC 9755, AMD EPYC 9R45, Intel Xeon, Intel Xeon 6975P-C).", "search of the defect's forms with the learned potential PET-MAD, 6 runs (270 to 271 atoms): 176 to 487 s each on 16 vCPUs (AMD EPYC, Intel Xeon).", "r²SCAN single point with a search for lower states in our DFT code, 3 runs (270 to 271 atoms): 108 to 288 s each on 16 vCPUs (AMD EPYC, Intel Xeon 6975P-C, Intel Xeon Platinum 8488C).", "r²SCAN rough single points on the proposed forms in our DFT code, 12 runs (270 to 271 atoms): 84 to 859 s each on 16 vCPUs (AMD EPYC, AMD EPYC 9755, Intel Xeon, Intel Xeon 6975P-C).", "r²SCAN relaxation in our DFT code, 22 runs (270 to 271 atoms): 10 to 23 s each on one H100.", "relaxations with a learned potential, and not DFT, 9 runs (270 to 271 atoms): 7 to 15 s each on one shared H100.", "r²SCAN single point with a search for lower states in our DFT code, 3 runs (270 to 271 atoms): 14 to 18 s each on one H100.", "HSE06 relaxation in our DFT code, 4 runs (270 to 271 atoms): 278 to 2,872 s each on 16 vCPUs (AMD EPYC, Intel Xeon, Intel Xeon 6975P-C).", "HSE06 single point with a search for lower states in our DFT code, 3 runs (270 to 271 atoms): 558 to 872 s each on 32 vCPUs (AMD EPYC, Intel Xeon).", "HSE06 relaxation in our DFT code, 5 runs (270 to 271 atoms): 14 to 29 s each on one H100.", "HSE06 single point with a search for lower states in our DFT code, 2 runs (270 to 271 atoms): 36 to 38 s each on one H100.", "HISS single point with a search for lower states in our DFT code, 2 runs (270 to 271 atoms): 58 to 69 s each on one H100.", "HISS single point with a search for lower states in our DFT code (270 atoms): 734 s on 32 vCPUs (AMD EPYC).", "TASK single point with a search for lower states in our DFT code (270 atoms): 12 s on one H100.", "TASK single point with a search for lower states in our DFT code (270 atoms): 107 s on 16 vCPUs (AMD EPYC).", "r²SCAN displacements of hydrogen in our DFT code (271 atoms): 731 s on 16 vCPUs (Intel Xeon 6975P-C)."]}